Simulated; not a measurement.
{"formula": "GdRhTe", "space_group": "F-43m", "property": "magnetic ordering temperature, exchange couplings and magnons", "method": {"name": "r²SCAN fit to collinear orders' energies, with a classical Monte Carlo", "program": "The DFT code and UppASD 6.0.2", "known_error": "Our tests had too few crystals with such spins to give its error."}, "notes": ["The couplings are from the energies of collinear orders, with the relaxed crystal held. 14 runs were made, in cells of up to 12 atoms. The k-meshes have 75 to 196 points.", "The magnons are from linear spin-wave theory without anisotropy.", "The Curie–Weiss temperature is much rougher than an ordering temperature, and can have the wrong sign where couplings compete.", "A coupling's neighbours are the number of such pairs that an atom of its first site has, on average.", "With the same couplings, quantum spins S would have mean-field and Curie–Weiss temperatures (S + 1)/S times as large as these classical ones.", "The model leaves out the spins' dipolar energy, which matters where they order at a few kelvin.", "The values leave out spin–orbit coupling.", "The remaining notes are on the crystal's structure and ground state.", "r²SCAN can choose the wrong magnetic order, or give one to a crystal that really has none."], "caution": "Some of these results are doubtful; see the notes after them.", "structure": {"cell": {"a": 6.544}, "sites": [["Gd", "4a", 0, 0, 0], ["Rh", "4c", 0.25, 0.25, 0.25], ["Te", "4b", 0.5, 0.5, 0.5]], "relaxed_in": "r²SCAN", "starting_structure": "a calculated one from the Open Quantum Materials Database"}, "values": {"curie_temperature_K": 18, "mean_field_temperature_K": 21, "curie_weiss_temperature_K": 21, "model_keeps_the_order": true, "magnon_bandwidth_meV": 1.8, "spin_wave_stiffness_meV_Å2": 8.2, "exchange_stiffness_pJ_per_m": 0.33, "mean_spins_with_what_they_induce_μB": {"Gd": 7.0}, "chief_couplings": [{"pair": "Gd–Gd", "distance_Å": 4.63, "neighbours": 12, "J_meV": 0.33}, {"pair": "Gd–Gd", "distance_Å": 6.54, "neighbours": 6, "J_meV": 0.09}, {"pair": "Gd–Gd", "distance_Å": 8.01, "neighbours": 24, "J_meV": 0.03}, {"pair": "Gd–Gd", "distance_Å": 9.25, "neighbours": 12, "J_meV": 0.02}]}, "ground_state": {"method": "r²SCAN", "program": "dft", "energy_above_hull_meV_per_atom": 0, "magnetic_order": "ferromagnetic"}, "notes_on_the_results": {"notes": ["They are fitted to E = −Σ J e·e over pairs of unit vectors, so a positive J favours parallel spins. There are 4 couplings, out to 9.3 Å, which take in those of longer bonds. The fit misses the energies by 0.06 meV per spin, where those energies span 3.3 meV per spin. So large a misfit could hide weak couplings that matter, so the results are rough.", "All of one atom's couplings add up to: Gd +5.42 meV.", "In the model this order is stable against every small turn, so no spiral, canting or other order lies lower.", "The remaining notes are on the crystal's structure and ground state.", "In r²SCAN, a gap as narrow as this crystal's is often half the real one, or less."]}, "run_times": {"this_property": ["r²SCAN single point, 14 runs (spin-polarised): from 23 s (6 atoms, 150 k-points) to 92 s (12 atoms, 80 k-points) on 4 vCPUs (Intel Xeon), summing to 10 min.", "UppASD, classical Heisenberg Monte Carlo temperature scan with the model's ground state and spin waves (1 spin and 27 couplings per cell, supercells of some thousands of spins): 29 s on 16 vCPUs (AMD EPYC).", "Together these used 50 vCPU-minutes."]}}